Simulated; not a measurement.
{"formula": "CuMg5Ni2O8", "space_group": "P4/mmm", "property": "band gap", "method": {"name": "HSE06, without phonons or spin–orbit coupling", "program": "dft", "known_error": "In our tests on 44 magnetic insulators of 3d metals, HSE06 missed the measured gap, mostly an edge of absorption, by 0.7 eV on average, and was usually too wide."}, "notes": ["HSE06 can hold up moments and open a false gap in a compound that is really a metal, as many with one d electron or a mixed valence are.", "The remaining notes are on the crystal's structure and ground state.", "r²SCAN binds monovalent Cu in oxides too weakly against divalent Cu and the metal, by about 0.1 eV for each Cu atom in our test against measurement. So it makes Cu₂O unstable against CuO and Cu, though the real one is stable.", "r²SCAN+U can choose the wrong magnetic order, or give one to a crystal that really has none."], "caution": "The crystal's structure or ground state is in some doubt; see the notes after the results.", "structure": {"cell": {"a": 4.193, "c": 8.393}, "sites": [["Cu", "1a", 0, 0, 0], ["Mg", "1c", 0.5, 0.5, 0], ["Mg", "4i", 0, 0.5, 0.2514], ["Ni", "1b", 0, 0, 0.5], ["Ni", "1d", 0.5, 0.5, 0.5], ["O", "2e", 0, 0.5, 0.5], ["O", "2f", 0, 0.5, 0], ["O", "2g", 0, 0, 0.2539], ["O", "2h", 0.5, 0.5, 0.2492]], "relaxed_in": "r²SCAN+U (U = 2.4 eV on Ni)", "starting_structure": "a calculated one, made by putting other elements into a structure from the Materials Project or the Crystallography Open Database and relaxing it with the learned potential PET-OMat"}, "values": {"band_gap_eV": 1.37, "gap_type": null, "least_direct_gap_eV": null, "sizes_of_the_largest_moments_within_atomic_spheres_μB": {"Ni": 1.68, "Cu": 0.74}}, "ground_state": {"method": "r²SCAN+U", "program": "dft", "energy_above_hull_meV_per_atom": 27, "band_gap_eV": 0.0, "magnetic_order": "antiferromagnetic"}, "notes_on_the_results": {"notes": ["Whether the gap is direct is left open, since the calculated cell, of 32 atoms, is nearly 4 copies of a smaller one, whose bands it folds together.", "The structure was relaxed as a metal's, since r²SCAN+U leaves it no gap.", "The remaining notes are on the crystal's structure and ground state.", "The ground state's Fermi level lies about 0.8 eV below a gap of about 1.7 eV, with 2 holes between them for every 32 atoms.", "The crystal comes out as a metal with its U, which suits insulators: a U favours moments, and an order of charges or orbitals that would open a gap can be missed."]}, "run_times": {"this_property": ["HSE06 single point with band energies, 2 runs (32 atoms, 64 k-points, bands at 5 k-points, spin-polarised): 51 to 64 s each on 32 vCPUs (AMD EPYC)."]}}